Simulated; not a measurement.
{"formula": "Fe2TiO5", "space_group": "Cmcm", "property": "quasiparticle band gap", "method": {"name": "G₀W₀ from r²SCAN, without phonons or spin–orbit coupling, but for the values that name the coupling", "program": "VASP 6.6.1", "known_error": "In our tests on 16 magnetic insulators of 3d metals, G₀W₀ from r²SCAN missed the measured gap, mostly an optical one, by 0.35 eV on average and by 1.1 at worst, and was usually too narrow."}, "notes": ["The d orbitals of Fe are filled as in the ground state, but neither r²SCAN nor G₀W₀ has a U.", "Whether the gap is direct is judged in the zone of the magnetic cell, which is twice as large as the crystal's primitive cell and folds its bands.", "Excitations within a partly filled d shell can absorb light far below this gap.", "VASP gives the quasiparticle levels, in the ground state's magnetic order, and our own scripts extrapolate them in k-points and basis and interpolate them between k-points.", "The remaining notes are on the crystal's structure and ground state.", "A real form can lie above another if it is made at high pressure or temperature. DFT can also misrank two forms, as r²SCAN puts rutile above anatase, and hcp Co above bcc.", "r²SCAN+U can choose the wrong magnetic order, or give one to a crystal that really has none."], "caution": "Some of these results are doubtful; see the notes after them.", "structure": {"cell": {"a": 3.734, "b": 9.875, "c": 9.945}, "sites": [["Fe", "8f", 0, 0.14, 0.0623], ["Ti", "4c", 0, 0.8191, 0.25], ["O", "4c", 0, 0.2527, 0.25], ["O", "8f", 0, 0.0474, 0.6188], ["O", "8f", 0, 0.3064, 0.5783]], "relaxed_in": "r²SCAN+U (U = 2.5 eV on Fe and 1.4 eV on Ti)", "starting_structure": "a calculated one from the Materials Project"}, "values": {"band_gap_eV": 2.85, "gap_type": "indirect, but nearly direct", "least_direct_gap_eV": 2.87, "numerical_error_eV": 0.18, "band_gap_with_spin_orbit_eV": 2.84, "band_gap_in_r²SCAN_eV": 1.71, "quasiparticle_weight_at_valence_top": 0.7, "quasiparticle_weight_at_conduction_bottom": 0.63}, "measured": ["Measured: band gap 2.3 eV (pseudobrookite).", "Measured: band gap 2.18 eV.", "Measured: band gap 2.3 eV (pseudobrookite, single crystal, approximate value).", "Measured on TiFe2O5 (alloy, Cmcm): smallest direct gap 2.16 eV (diffuse reflectance)."], "ground_state": {"method": "r²SCAN+U", "program": "our DFT code", "energy_above_hull_meV_per_atom": 28, "band_gap_eV": 2.59, "magnetic_order": "antiferromagnetic"}, "notes_on_the_results": {"notes": ["Other k-points, in another valley or along a flat band, lie so near an edge in energy that whether the gap is direct is too close to tell.", "By their charge within the atoms' spheres, the states at the top are 46% O p and 40% Fe d, and those at the bottom 78% Fe d. In these runs r²SCAN's own gap is 1.71 eV, and these two states lie 1.82 eV apart in it. The electrons' permittivity ε∞, in the RPA on r²SCAN's orbitals, is 6.4 on the finest mesh. The quasiparticles' weights Z are 0.70 at the top and 0.63 at the bottom.", "Convergence: meshes of 3 and 8 k-points, with the screening and the empty bands cut off at 100 eV, put the two edge states 3.18 eV apart. Extrapolating the mesh changes that by 0.00 eV, and extrapolating the basis by −0.33 eV. These steps are numerical, and only their sum is G₀W₀'s gap. The basis's effect was found on a coarse mesh, in the chemical cell with parallel spins, with cutoffs of up to 320 eV, and carried to these states by a fit on their orbitals. The gap's numerical error is about ±0.18 eV, mostly from the basis.", "With spin–orbit coupling and the spins along c, the gap is 2.84 eV. The shifts are those of like states in PBEsol+U, at the edges' k-points and others near them in energy. They are found in a fixed potential, so any reordering of the d orbitals is left out. Self-consistent r²SCAN+U was tried first, but didn't finish, or didn't reach this state or find its like levels.", "The remaining notes are on the crystal's structure and ground state.", "Another structure of this formula, one from the Materials Project in space group Cmc2_1, lies 9 meV per atom below the crystal."]}, "run_times": {"this_property": ["Our DFT code, r²SCAN+U single point with band energies (32 atoms, 120 k-points, bands at 1 k-point, spin-polarised): 30 s on 16 vCPUs (AMD EPYC)."]}}